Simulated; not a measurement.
{"formula": "LiPbPaS4", "space_group": "Imma", "property": "Bader charges", "method": {"name": "r²SCAN+rVV10, with Bader's analysis of the density", "program": "our DFT code", "known_error": "In our tests on over 100 crystals, our DFT code's and VASP's mean charges of an element differed by 0.01 e in the median, and by about 0.3 e at most, in perchlorates, where our DFT code's match a calculation with all the electrons."}, "notes": ["A Bader charge is not an oxidation state: in a salt it's usually smaller, and in an alloy it also counts how the atoms share the space.", "Our own script averages the atoms' charges, and gives any maximum of the density on a bond between two like atoms of a non-metal or metalloid to those atoms.", "The values leave out spin–orbit coupling.", "The remaining notes are on the crystal's structure and ground state.", "Few compounds of Pa have been made, so a missing competing phase is likelier than usual.", "Without spin–orbit coupling, the gap in r²SCAN+rVV10 of a compound of Pb, Bi or Po can be far wider than the real one, as it is in PbTe and Bi₂Te₃.", "With spin–orbit coupling a gap in r²SCAN+rVV10 is usually too narrow, so it needn't be nearer the real one than the gap without."], "values": {"mean_charges_e": {"Li": 0.91, "Pb": 1.07, "Pa": 2.34, "S": -1.08}, "mean_basin_volumes_Å3": {"Li": 4.4, "Pb": 24.0, "Pa": 18.9, "S": 34.2}}, "structure": {"cell": {"a": 7.831, "b": 8.128, "c": 11.684}, "sites": [["Li", "4e", 0, 0.25, 0.6433], ["Pb", "4c", 0.25, 0.25, 0.25], ["Pa", "4a", 0, 0, 0], ["S", "8h", 0, 0.011, 0.7799], ["S", "8i", 0.2281, 0.25, 0.9999]], "relaxed_in": "r²SCAN+rVV10", "starting_structure": "a calculated one from the Alexandria database"}, "ground_state": {"method": "r²SCAN+rVV10", "program": "our DFT code", "energy_above_hull_meV_per_atom": 50, "magnetic_order": "none"}, "run_times": {"this_property": ["Our DFT code, r²SCAN+rVV10 single point with Bader charges (14 atoms, 5×5×5 k-mesh): 11 s on 16 vCPUs (AMD EPYC)."]}}